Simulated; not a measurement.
{"formula": "SrCa2RhO6", "space_group": "P2_1/c", "property": "magnetic ground state among collinear orders", "method": {"name": "r²SCAN", "program": "dft", "known_error": "On insulators without a U in our tests, it told rightly whether a magnet has a net moment or is an antiferromagnet in 124 of 135, missed measured ordered moments by 0.4 μB on average, and gave an order to 9 of 22 that really have none. Its competing phases and elements may have used any of our builds. Put on one zero, their energies agreed within 0.13 meV per atom in nine of ten, but about one magnetic run in fifty ended in another state."}, "notes": ["The moments are spins alone, and a site's is that within a sphere whose radius is about 0.4 of its atom's shortest bond. That holds only a third to three quarters of a 4d or 5d ion's spin.", "A label such as O1 counts that element's sites, in the structure's order."], "caution": "Some of these results are doubtful; see the notes after them.", "structure": {"cell": {"a": 5.547, "b": 6.015, "c": 9.762, "beta": 123.75}, "sites": [["Sr", "2a", 0, 0, 0], ["Ca", "4e", 0.2172, 0.0513, 0.7293], ["Rh", "2d", 0.5, 0, 0.5], ["O", "4e", 0.1741, 0.1616, 0.4634], ["O", "4e", 0.2505, 0.7394, 0.4045], ["O", "4e", 0.4099, 0.0889, 0.285]], "relaxed_in": "r²SCAN", "starting_structure": "a calculated one from the Alexandria database"}, "values": {"magnetic_order": "antiferromagnetic", "kind_of_order_is_decided_in_this_method": true, "net_moment_μB_per_formula_unit": 0.0, "site_moments_μB": {"Rh": [1.28, -1.28], "O1": [0.19, -0.19], "O2": [0.16, -0.16], "O3": [0.15, -0.15]}, "list_of_orders": [{"order": "the ground state's order (spins opposed in all of the Rh–Rh pairs at 5.55 Å, none at 5.73 Å and none at 6.02 Å)", "energy_meV_per_magnetic_atom": -10.4}, {"order": "spins opposed in all of the Rh–Rh pairs at 5.55 Å, half at 5.73 Å and none at 6.02 Å", "energy_meV_per_magnetic_atom": -9.8}, {"order": "spins opposed in all of the Rh–Rh pairs at 5.55 Å, half at 5.73 Å and all at 6.02 Å", "energy_meV_per_magnetic_atom": -9.8}, {"order": "spins opposed in all of the Rh–Rh pairs at 5.55 Å, all at 5.73 Å and none at 6.02 Å", "energy_meV_per_magnetic_atom": -7.5}, {"order": "parallel spins", "energy_meV_per_magnetic_atom": 0}]}, "ground_state": {"method": "r²SCAN", "program": "dft", "energy_above_hull_meV_per_atom": 89}, "notes_on_the_results": {"notes": ["By their coarse meshes of k-points, the list's energies can be several meV off.", "Spins are opposed in all of the Rh–Rh pairs at 5.55 Å and in none at 5.73 Å. The spins form alternating (100) layers, 4.6 Å apart.", "This is the lowest state found from nine collinear starts. The list's distances and energies, per Rh, are from rougher runs with fewer k-points, on the structure relaxed from parallel spins. With the full k-points, and relaxed only where that promised a gain, this state lies 10.4 meV per Rh below parallel spins. Relaxing this order promised next to no gain, so its structure is the one to which the parallel start relaxed. The list leaves out further states, from −4.8 up.", "Without a U, the gap in r²SCAN of a compound with moments on an open d shell can be several times too narrow.", "The ground state leaves out spin–orbit coupling, which is strong on Rh, and can change or remove the moments, and with them the order and any gap."]}}